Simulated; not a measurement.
{"material": "amorphous Nb₀.₇Zr₀.₃O₂.₀₁N₀.₂₂ on GaN", "family": "amorphous insulators on GaN and silicon carbide", "design": {"channel": "GaN", "host": "Nb", "guest": "Zr", "share": 0.3, "nitrogen": 0.1}, "what": "one cell of amorphous Nb₀.₇Zr₀.₃O₂.₀₁N₀.₂₂", "formula": "Nb21Zr9N7O60", "method": "Quenched from the melt with the learned potential PET-MAD, which also gave the vibrations, and relaxed with its cell in r²SCAN (our DFT code). The gap with vibrations is from one snapshot, so its difference from the gap at rest is noisy. A gap is at Γ. It passes over one filled level for every 20 anions, and up to as many empty ones that are spread over fewer than ten atoms. The optical permittivity is from r²SCAN in VASP.", "check_against_measurements": {"summary": "Barriers for holes were compared with 18 photoemission values from three groups, mostly of simple oxides on GaN. A change of insulator within one group's values was 0.63 eV off, against 1.03 eV for predicting no change, but among the metal oxides alone it was hardly better than predicting no change. Barriers for electrons failed the same check (1.6 eV off, no better than no change), and oxynitrides, the interface's own dipole and the other properties are unchecked.", "properties": {"barrier for holes": {"bar": "missed, with an error in a change of 0.63 eV, where 0.5 was allowed and predicting no change gives 1.03", "least_change_taken_as_resolved": "0.65 eV"}}, "failed": {"barrier for electrons": "an error in a change of 1.63 eV, against a bar of 0.50 and 1.60 for predicting no change"}}, "known_limit": "Against 12 measured cases on GaN and SiC, ten of this method's conduction edges were within about 0.8 eV, as often high as low. MgO's was about 3 eV too low, and that of an oxide of Al and Ti 1.5 eV too high. So a change in the barrier for electrons between insulators was no better than predicting none.", "caveats": ["By our own rule, a cell is partly crystallised if its cations' strongest Bragg peak is over half a perfect crystal's. Glassy ones have 0.15 to 0.4 of it, and some lie between.", "The hybrid's gaps of these glasses can miss those of real films by about 2 eV either way. Silica's is 9.9 eV against a measured 8.9 (Afanas'ev and Stesmans, 2000), and MgO's barriers on GaN are 2.3 eV for holes and 0.1 for electrons, against a measured 1.2 and 2.8 (Supardan and colleagues, 2019)."], "quench_ps": 13.8, "partly_crystallised": false, "gap_ev": {"r2scan": 3.05, "hse06": 3.936, "dielectric_dependent_pbe0": 4.582, "dielectric_dependent_pbe0_with_vibrations": 4.425}, "cations": {"Nb": {"anions_around": 5.238, "median_bond_angstrom": 1.94}, "Zr": {"anions_around": 6.111, "median_bond_angstrom": 2.128}}, "largest_force_left_ev_angstrom": 0.223, "structure_from_learned_potential": {"lattice_angstrom": [[11.711, 0.0, 0.0], [0.0, 11.711, 0.0], [0.0, 0.0, 11.711]], "sites_fractional": [["O", 0.952, 0.5639, 0.8509], ["Nb", 0.0336, 0.5239, 0.7138], ["O", 0.9422, 0.3897, 0.7166], ["O", 0.6998, 0.2136, 0.2904], ["Nb", 0.0755, 0.3174, 0.4934], ["O", 0.6009, 0.8849, 0.4532], ["O", 0.5995, 0.7215, 0.075], ["Zr", 0.7333, 0.7932, 0.3498], ["O", 0.4297, 0.8683, 0.758], ["O", 0.3736, 0.3229, 0.1802], ["O", 0.3207, 0.1142, 0.0772], ["O", 0.0847, 0.0829, 0.0533], ["N", 0.879, 0.9587, 0.6324], ["O", 0.1238, 0.3094, 0.1211], ["Nb", 0.5328, 0.9702, 0.8128], ["Nb", 0.7101, 0.8367, 0.0714], ["O", 0.3442, 0.9114, 0.2191], ["O", 0.9049, 0.9939, 0.8993], ["Nb", 0.2806, 0.1301, 0.4429], ["O", 0.6192, 0.8914, 0.2362], ["N", 0.2038, 0.0999, 0.315], ["O", 0.7355, 0.0101, 0.0952], ["Nb", 0.6497, 0.3501, 0.3621], ["Nb", 0.9581, 0.6995, 0.9393], ["Nb", 0.0113, 0.2581, 0.7912], ["O", 0.9362, 0.242, 0.9348], ["O", 0.0752, 0.8687, 0.5974], ["O", 0.8649, 0.7563, 0.7408], ["O", 0.1987, 0.0652, 0.5631], ["O", 0.3444, 0.5288, 0.4618], ["O", 0.6279, 0.3433, 0.7856], ["O", 0.2451, 0.5051, 0.0154], ["Zr", 0.7116, 0.9793, 0.5472], ["Nb", 0.2408, 0.4092, 0.1451], ["O", 0.5116, 0.1157, 0.7554], ["O", 0.9455, 0.5837, 0.2855], ["Zr", 0.9763, 0.2212, 0.1008], ["O", 0.1766, 0.7062, 0.3122], ["O", 0.7767, 0.7757, 0.5222], ["Zr", 0.0749, 0.981, 0.9144], ["O", 0.0542, 0.09, 0.7686], ["O", 0.2083, 0.8922, 0.0184], ["N", 0.5425, 0.2393, 0.0081], ["O", 0.3984, 0.7588, 0.387], ["O", 0.6531, 0.9162, 0.9212], ["Zr", 0.8003, 0.8969, 0.8188], ["O", 0.411, 0.6025, 0.2088], ["O", 0.2104, 0.4903, 0.2704], ["N", 0.7825, 0.9853, 0.3654], ["O", 0.345, 0.7009, 0.9022], ["Zr", 0.4671, 0.9147, 0.3342], ["Nb", 0.9195, 0.4303, 0.3201], ["Zr", 0.0188, 0.7328, 0.2493], ["O", 0.0022, 0.0543, 0.4517], ["N", 0.7809, 0.431, 0.3928], ["O", 0.9987, 0.6384, 0.6147], ["O", 0.6323, 0.4859, 0.0359], ["Nb", 0.9174, 0.7939, 0.5955], ["Zr", 0.2125, 1.0, 0.1673], ["O", 0.0584, 0.9111, 0.2218], ["Nb", 0.9477, 0.988, 0.3226], ["O", 0.3989, 0.3006, 0.6349], ["Nb", 0.3167, 0.869, 0.8976], ["Nb", 0.3173, 0.6349, 0.3378], ["O", 0.2196, 0.9503, 0.8086], ["Nb", 0.5705, 0.3796, 0.9348], ["Nb", 0.306, 0.5537, 0.8695], ["O", 0.8977, 0.3564, 0.1761], ["Nb", 0.0434, 0.0225, 0.613], ["Nb", 0.7009, 0.0583, 0.2388], ["Nb", 0.5749, 0.5851, 0.1767], ["O", 0.6602, 0.9321, 0.709], ["O", 0.9365, 0.8189, 0.3839], ["O", 0.0168, 0.2824, 0.3527], ["O", 0.1385, 0.321, 0.8305], ["Nb", 0.3187, 0.4294, 0.5889], ["O", 0.4343, 0.9615, 0.9513], ["N", 0.8157, 0.7722, 0.9622], ["Zr", 0.5661, 0.2497, 0.6539], ["O", 0.3589, 0.5236, 0.7089], ["N", 0.6541, 0.6461, 0.2916], ["O", 0.5714, 0.3401, 0.5002], ["O", 0.0017, 0.454, 0.4768], ["Nb", 0.4475, 0.1877, 0.1241], ["O", 0.5699, 0.4279, 0.2506], ["O", 0.5289, 0.0885, 0.2271], ["O", 0.1603, 0.4327, 0.6241], ["O", 0.8217, 0.803, 0.1909], ["O", 0.4195, 0.0496, 0.4321], ["O", 0.019, 0.2177, 0.6066], ["O", 0.6662, 0.1372, 0.5727], ["O", 0.9007, 0.1019, 0.2137], ["O", 0.1644, 0.5762, 0.8012], ["O", 0.0489, 0.8094, 0.8769], ["O", 0.2417, 0.2986, 0.4688], ["O", 0.0211, 0.6823, 0.0828], ["O", 0.4292, 0.444, 0.9044]]}, "structure_after_r2scan": {"lattice_angstrom": [[12.215, -0.247, -0.199], [-0.247, 11.56, -0.291], [-0.199, -0.291, 11.245]], "sites_fractional": [["O", 0.9284, 0.5694, 0.8206], ["Nb", 0.006, 0.5177, 0.6857], ["O", 0.959, 0.3674, 0.7318], ["O", 0.6846, 0.224, 0.2791], ["Nb", 0.0645, 0.3041, 0.4895], ["O", 0.5977, 0.9335, 0.4346], ["O", 0.5804, 0.7299, 0.0394], ["Zr", 0.7426, 0.8042, 0.3388], ["O", 0.4311, 0.8479, 0.7493], ["O", 0.3835, 0.3114, 0.188], ["O", 0.3184, 0.0936, 0.0771], ["O", 0.1042, 0.0705, 0.0691], ["N", 0.8877, 0.9696, 0.6337], ["O", 0.1553, 0.3091, 0.1457], ["Nb", 0.5321, 0.9583, 0.8072], ["Nb", 0.6962, 0.8414, 0.0649], ["O", 0.3537, 0.8848, 0.2278], ["O", 0.9232, 0.9941, 0.9024], ["Nb", 0.3014, 0.1473, 0.4861], ["O", 0.6322, 0.8811, 0.2241], ["N", 0.2894, 0.0759, 0.3357], ["O", 0.7249, 0.0304, 0.1075], ["Nb", 0.6429, 0.3685, 0.3513], ["Nb", 0.9392, 0.6945, 0.9409], ["Nb", 0.0502, 0.2553, 0.7966], ["O", 0.9891, 0.2449, 0.944], ["O", 0.0634, 0.8569, 0.5873], ["O", 0.8683, 0.7654, 0.7391], ["O", 0.2058, 0.0675, 0.5751], ["O", 0.3454, 0.5513, 0.471], ["O", 0.5516, 0.34, 0.7789], ["O", 0.1887, 0.5089, 0.0125], ["Zr", 0.7204, 0.9962, 0.551], ["Nb", 0.2701, 0.4111, 0.1238], ["O", 0.5044, 0.0997, 0.7518], ["O", 0.9949, 0.5602, 0.3143], ["Zr", 0.0084, 0.2281, 0.1194], ["O", 0.1937, 0.7097, 0.312], ["O", 0.7603, 0.7984, 0.5205], ["Zr", 0.0882, 0.974, 0.918], ["O", 0.0774, 0.0852, 0.7731], ["O", 0.2233, 0.8776, 0.0203], ["N", 0.5242, 0.2277, 0.0103], ["O", 0.3875, 0.7981, 0.4409], ["O", 0.6581, 0.9222, 0.9228], ["Zr", 0.8053, 0.9049, 0.8215], ["O", 0.4522, 0.6603, 0.2416], ["O", 0.2766, 0.5125, 0.2456], ["N", 0.7914, 0.0018, 0.3706], ["O", 0.3191, 0.6788, 0.8951], ["Zr", 0.4385, 0.9541, 0.3699], ["Nb", 0.9137, 0.4243, 0.3189], ["Zr", 0.0339, 0.7205, 0.2633], ["O", 0.0136, 0.0408, 0.435], ["N", 0.7748, 0.4527, 0.3724], ["O", 0.9611, 0.6321, 0.5857], ["O", 0.5989, 0.4855, 0.0181], ["Nb", 0.9095, 0.7916, 0.5824], ["Zr", 0.226, 0.9776, 0.1815], ["O", 0.0745, 0.8985, 0.2373], ["Nb", 0.937, 0.9751, 0.2905], ["O", 0.3834, 0.2961, 0.5827], ["Nb", 0.3215, 0.8521, 0.8926], ["Nb", 0.3378, 0.6698, 0.3491], ["O", 0.2238, 0.9265, 0.8047], ["Nb", 0.5144, 0.3675, 0.9363], ["Nb", 0.2554, 0.5318, 0.8687], ["O", 0.905, 0.3577, 0.1617], ["Nb", 0.0414, 0.0157, 0.6011], ["Nb", 0.681, 0.057, 0.2554], ["Nb", 0.5797, 0.6023, 0.1552], ["O", 0.6658, 0.9378, 0.7091], ["O", 0.9265, 0.7925, 0.3877], ["O", 0.0137, 0.2794, 0.3326], ["O", 0.176, 0.3379, 0.8208], ["Nb", 0.3014, 0.4327, 0.5686], ["O", 0.442, 0.9511, 0.9501], ["N", 0.8092, 0.7752, 0.9662], ["Zr", 0.5419, 0.2284, 0.629], ["O", 0.3367, 0.4872, 0.7213], ["N", 0.7041, 0.6592, 0.2283], ["O", 0.5794, 0.3429, 0.4949], ["O", 0.9587, 0.4149, 0.5053], ["Nb", 0.4397, 0.1712, 0.1343], ["O", 0.5625, 0.4598, 0.2531], ["O", 0.5159, 0.076, 0.2492], ["O", 0.1445, 0.4431, 0.5871], ["O", 0.8436, 0.8543, 0.1959], ["O", 0.4465, 0.0922, 0.5128], ["O", 0.0305, 0.2033, 0.6077], ["O", 0.6798, 0.1546, 0.5891], ["O", 0.9283, 0.0969, 0.1979], ["O", 0.1354, 0.5754, 0.7743], ["O", 0.0431, 0.7999, 0.9004], ["O", 0.22, 0.2969, 0.4542], ["O", 0.9891, 0.6661, 0.0952], ["O", 0.3679, 0.4248, 0.9652]]}, "run_times": ["r²SCAN and HSE06 on the channel's crystal in our DFT code (4 atoms): 11 s on 16 vCPUs (Intel Xeon).", "melt, quench and vibrations of the glass with PET-MAD, 6 runs (97 atoms): 1,250 to 1,860 s each on 4 vCPUs (AMD EPYC, Intel Xeon).", "r²SCAN relaxation of the glass in our DFT code, 6 runs (97 atoms): 239 to 805 s each on 16 vCPUs (AMD EPYC, Intel Xeon).", "levels of the glass in our DFT code, once with HSE06 and twice with dielectric-dependent PBE0, 6 runs (97 atoms): 203 to 1,897 s each on 16 vCPUs (AMD EPYC, Intel Xeon).", "melt and quench of the insulator on the channel with PET-MAD, 10 runs (283 atoms): 736 to 1,772 s each on 16 vCPUs (AMD EPYC, Intel Xeon).", "r²SCAN relaxation of the stack in our DFT code, 10 runs (373 atoms): 384 to 785 s each on 16 vCPUs (AMD EPYC, Intel Xeon)."]}